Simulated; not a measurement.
{"formula": "ZrRhIn", "space_group": "Pnma", "property": "orbital make-up of the electronic states", "method": {"name": "r²SCAN, with Löwdin's projections of the states", "program": "our DFT code", "known_error": "In our tests on 61 crystals, our DFT code and VASP agreed within 0.05 eV on a centre and 1 point on a share nine times in ten, but another choice of orbitals often changes a share by 10 to 60% of itself, and typically moves a centre by 0.1 eV, or by 0.3 for an early metal's d and 0.7 for a metal's p."}, "notes": ["Our DFT code projects the states on free atoms' orbitals, made orthogonal by Löwdin's method, and our own script averages over energy, so counts and shares are approximate.", "A shell's centre is the mean energy of the middle 80% of its filled states, over all its element's atoms, and its marks are the means around their 10% and 90% points. Its count includes its share of the bonds, so a formally empty shell has one too.", "Energies are from the Fermi level, and states are counted down to −12 eV, or −17 for Zr 4d, In 5s and In 5p. A shell may have gaps between its marks, so its centre is a mean and needn't be a level. Weight in a distant band can pull a mark far out, and the centre too.", "Densities of states are of both spins, and are converged to about 5%, except beside narrow peaks and in dips. Those at the Fermi level are averaged over about 0.1 eV, so beside a steep edge they take in its tail.", "The rest of the states lies in shells that aren't named, such as most elements' outer s, or in no orbital, as between the atoms. Most metals' empty p shells aren't projected on, so their neighbours' counts and shares take in part of that weight.", "These states are calculated without spin–orbit coupling, which would split In 5p."], "structure": {"cell": {"a": 6.61, "b": 4.462, "c": 7.875}, "sites": [["Zr", "4c", 0.0178, 0.25, 0.1737], ["Rh", "4c", 0.2242, 0.25, 0.8986], ["In", "4c", 0.1427, 0.25, 0.5672]], "relaxed_in": "r²SCAN", "starting_structure": "a calculated one from the Alexandria database"}, "values": {"filled_shells": {"Zr 4d": {"electrons_per_atom": 2.9, "centre_eV": -2.38, "lower_mark_eV": -5.0, "upper_mark_eV": -0.5}, "Rh 4d": {"electrons_per_atom": 8.3, "centre_eV": -2.92, "lower_mark_eV": -4.1, "upper_mark_eV": -1.8}, "In 5s": {"electrons_per_atom": 1.1, "centre_eV": -6.44, "lower_mark_eV": -8.3, "upper_mark_eV": -2.3}, "In 5p": {"electrons_per_atom": 2.3, "centre_eV": -3.07, "lower_mark_eV": -6.0, "upper_mark_eV": -0.7}}, "states_at_the_fermi_level_per_eV_per_atom": 0.49, "mean_states_per_eV_per_atom_in_ranges_from_the_fermi_level": {"−1.5 to 0 eV": 0.54, "−0.3 to 0 eV": 0.4, "0 to 0.3 eV": 0.54, "0 to 1.5 eV": 0.65}, "shares_at_the_fermi_level_percent": {"Zr 4d": 52, "Rh 4d": 19, "In 5p": 18, "In 5s": 2, "the rest": 9}, "states_at_the_fermi_level_per_eV_per_atom_of_its_element": {"Zr 4d": 0.76, "Rh 4d": 0.28, "In 5s": 0.028, "In 5p": 0.26}}, "ground_state": {"method": "r²SCAN", "program": "our DFT code", "energy_above_hull_meV_per_atom": 50, "magnetic_order": "none"}, "notes_on_the_results": {"notes": ["Within 1.5 eV of the Fermi level the density of states, per eV and atom and averaged over about 0.1 eV, is highest (1.27) at the upper end of that range. Within 1.5 eV of the Fermi level it is lowest (0.29) at +1.00 eV.", "The remaining notes are on the crystal's structure and ground state.", "Another structure of this formula, one built by analogy with a form of ZrRhGa, in space group P-62m, lies 22 meV per atom below the crystal."]}, "run_times": {"this_property": ["Our DFT code, r²SCAN single point with density of states (12 atoms, 240 k-points, 1,350-point k-mesh for the density of states): 47 s on 16 vCPUs (Intel Xeon)."]}}